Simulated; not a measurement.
{"formula": "ZrIr2Si2", "space_group": "I4/mmm", "property": "optical response and colour of a metal", "method": {"name": "r²SCAN", "program": "dft", "known_error": "In our tests on 21 metals, its reflectance near 633 nm missed the measured one by 4 percentage points in the median, but by 19 to 28 in copper, TiN and AuAl₂, and in an earlier test by 38 in VN."}, "notes": ["The spectrum is that of independent particles, without local fields or spin–orbit coupling. The free electrons' damping isn't calculated, but taken as 0.1 eV. The transitions between bands are smeared by 0.1 eV, and their lifetimes, which would smooth peaks and dips, are left out.", "A reflectance is a flat surface's at normal incidence, and the colour is that of its mirror reflection in daylight. They and ε are means over polarisations. The film is free-standing and has that mean ε, and the sunlight is AM1.5G. The sphere is far smaller than the wavelength, and a value for a range is a mean over photon energy.", "The lowest plasmon is taken as the first energy at which ε₁ rises through zero with an ε₂ under 2, or under 5 if that zero is sharp. The strongest peak of energy loss can lie far higher. Over 8 eV ε₁ often grazes zero, so the plasmon can be many eV wide, and another zero could have counted. Its energy hasn't been tested against measurement."], "values": {"unscreened_plasma_energy_of_free_electrons_eV": 5.18, "least_unscreened_plasma_energy_over_polarisations_eV": 4.52, "polarisation_of_plasmon_and_onset": "along c", "lowest_plasmon_eV": 19.44, "interband_onset_eV": null, "reflectance_percent": {"450 nm": 42, "550 nm": 49, "633 nm": 51, "650 nm": 51}, "permittivity_at_633_nm": {"ε1": 1.2, "ε2": 16}, "interband_ε2": {"0.5 eV": 24, "0.75 eV": 25, "1 eV": 23, "1.25 eV": 26, "1.5 eV": 23, "2 eV": 16, "3 eV": 12, "5 eV": 9.7}, "colour_CIELAB": {"L*": 75, "a*": 1, "b*": 7, "C*": 7}, "sunlight_absorbed_by_an_opaque_piece_percent": 45, "daylight_through_a_10_nm_film_percent": 31, "width_of_hyperbolic_range_eV": 0.0, "absorption_of_a_small_sphere_in_water_um2_per_um3": {"400 to 700 nm": 17, "700 to 1350 nm": 5.4}, "mean_interband_ε2_from_800_to_2500_nm": 24}, "structure": {"cell": {"a": 3.965, "c": 9.845}, "sites": [["Zr", "2a", 0, 0, 0], ["Ir", "4d", 0, 0.5, 0.25], ["Si", "4e", 0, 0, 0.3831]], "relaxed_in": "r²SCAN", "starting_structure": "a calculated one from the Open Quantum Materials Database"}, "ground_state": {"method": "r²SCAN", "program": "dft", "energy_above_hull_meV_per_atom": 17, "magnetic_order": "none"}, "notes_on_the_results": {"notes": ["The free electrons' plasma energy is 5.18 eV (4.5 across c and 6.3 along c). The plasmon is given for light polarised along c, where the crystal conducts best. That polarisation's ε₁ first rises through zero at 2.64 eV, but with an ε₂ of 7.2 that is too damped to count as a plasmon. The lowest zero that is sharp, or has little loss, is the plasmon at 19.44 eV.", "For light polarised along c, the ε₂ of the transitions between bands is already over 1 at 0.3 eV, the lowest energy that is looked at, so no onset is given. A clear window, in which it stays under 1 just above the plasmon, is looked for only where the plasmon lies under 5 eV.", "At 633 nm, by axis, ε is 4.2 + 18i across c and −4.8 + 13i along c. Depending on the polarisation, it reflects 49% across c and 56% along c, a contrast of 7 points.", "The absorption of a small sphere of it in water has no strong, clear peak between 0.5 and 5 eV, but rises to 39 μm² per μm³ by 5 eV. The sphere's plasmon needs ε₁ near −3.5 and a small ε₂.", "From 0.90 eV to 2.63 eV, ε₁ is negative for one polarisation and positive for another, and that is the widest of several such stretches. But to count as hyperbolic it has to be larger in size than ε₂ in both, and no such range is 0.05 eV wide. Within that stretch it comes nearest at 2.39 eV, where ε is 5.3 + 14i across c and −3.5 + 9.1i along c."]}, "run_times": {"this_property": ["r²SCAN single point with independent-particle optics (5 atoms, 864 k-points, 68 bands, k·p interpolation between the k-points): 53 s on 4 vCPUs (Intel Xeon)."]}}